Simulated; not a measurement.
{"formula": "Mg6In2N", "space_group": "Fm-3m", "property": "Raman spectrum", "method": {"name": "harmonic modes at Γ, from force constants by perturbation theory in r²SCAN", "program": "The DFT code, with our own scripts for the modes and their symmetries", "known_error": "In our tests on 8 metals, half of 23 measured Raman lines were met within 2.1%, but three were 13 to 15% off."}, "notes": ["Only a few kinds of bond are examined in naming a mode's motion, so it may also stretch others.", "The lines' areas aren't calculated.", "The k-points can move a metal's low modes far: in our tests a denser mesh raised one by half in one metal, and made a large imaginary one real in another."], "caution": "Some of these results are doubtful; see the notes after them.", "values": {"lines_allowed_by_symmetry": 4, "strongest_line_cm-1": null, "strongest_line_percent_of_area": null, "strongest_line_efficiency_1e-9_per_cm_per_sr": null, "total_efficiency_1e-9_per_cm_per_sr": null, "lines": [{"frequency_cm-1": 90, "symmetry": "T2g", "kinetic_energy_and_motion": "In 97%"}, {"frequency_cm-1": 220, "symmetry": "Eg", "kinetic_energy_and_motion": "Mg 100%; stretches Mg–N antisymmetrically"}, {"frequency_cm-1": 261, "symmetry": "T2g", "kinetic_energy_and_motion": "Mg 97%; bends Mg₆N groups"}, {"frequency_cm-1": 352, "symmetry": "A1g", "kinetic_energy_and_motion": "Mg 100%; stretches Mg–N symmetrically"}], "optical_modes_by_where_symmetry_allows_them": {"Raman": "A1g + Eg + 2T2g", "infrared": "3T1u", "neither Raman nor infrared": "T1g + T2u"}}, "structure": {"cell": {"a": 8.832}, "sites": [["Mg", "24e", 0.244, 0, 0], ["In", "8c", 0.25, 0.25, 0.25], ["N", "4a", 0, 0, 0]], "relaxed_in": "r²SCAN", "starting_structure": "a calculated one from the Alexandria database"}, "ground_state": {"method": "r²SCAN", "program": "dft", "energy_above_hull_meV_per_atom": 38, "magnetic_order": "none"}, "notes_on_the_results": {"notes": ["In r²SCAN the crystal has no gap, so any laser would be in resonance.", "A separate calculation of its harmonic spectrum, by frozen waves, found no imaginary mode at its own wavevectors."]}, "run_times": {"this_property": ["r²SCAN DFPT Γ-point phonons with their ground state (9 atoms, 8×8×8 k-mesh): 4.0 min on 16 vCPUs (Intel Xeon)."]}}